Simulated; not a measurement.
{"formula": "Ba2Au5Si2", "space_group": "P4/mmm", "property": "plasma frequency and Fermi velocity", "method": {"name": "r²SCAN", "program": "The DFT code and BoltzTraP2 26.3.1", "known_error": "In our tests on 28 metals, its plasma frequencies missed the measured ones by 13% in the median and were mostly too high, most of all in the magnets Fe and FeSn, at 1.7 and 2.6 times the measured."}, "notes": ["BoltzTraP2 interpolated the bands from 550 irreducible k-points. The sums over the Fermi surface are at 300 K, without spin–orbit coupling. The plasma frequency is Drude's, unscreened. All electrons are taken to have one mean free path λ, which isn't calculated. Correlations that make electrons heavier are left out."], "values": {"plasma_frequency_eV": 3.85, "rms_fermi_velocity_1e5_m_per_s": 6.99, "resistivity_times_mean_free_path_1e-16_ohm_m2": 25.2, "lowest_plasma_frequency_eV": 2.57, "highest_plasma_frequency_eV": 4.35, "resistivity_times_mean_free_path_along_best_axis_1e-16_ohm_m2": 20.7, "resistivity_times_mean_free_path_along_worst_axis_1e-16_ohm_m2": 44.1}, "structure": {"cell": {"a": 4.81, "c": 10.307}, "sites": [["Ba", "1a", 0, 0, 0], ["Ba", "1b", 0, 0, 0.5], ["Au", "1c", 0.5, 0.5, 0], ["Au", "4i", 0, 0.5, 0.274], ["Si", "2h", 0.5, 0.5, 0.2354]], "relaxed_in": "r²SCAN", "starting_structure": "a calculated one from the Alexandria database"}, "ground_state": {"method": "r²SCAN", "program": "dft", "energy_above_hull_meV_per_atom": 67, "magnetic_order": "none"}, "notes_on_the_results": {"notes": ["The plasma frequency is 4.35 eV in the ab plane and 2.57 along c, with a root mean square of 3.85. On their own k-mesh, these sums have 0.31 states per eV and atom at the Fermi level.", "The resistivity times λ is 20.7 × 10⁻¹⁶ Ω m² in the ab plane and 44.1 along c, with a harmonic mean of 25.2."]}, "run_times": {"this_property": ["r²SCAN single point with band energies (9 atoms, 192 k-points, bands at 40 k-points): 13 s on 4 vCPUs (AMD EPYC).", "r²SCAN single point with band energies, 6 runs (9 atoms, 192 k-points): from 8 s (bands at 105 k-points) to 17 s (bands at 550 k-points) on 16 vCPUs (AMD EPYC), summing to 75 s.", "BoltzTraP2, band interpolation and Boltzmann transport, 4 runs (9 atoms): from 3 s (4 bands, 40 irreducible k-points) to 7 s (5 bands, 550 irreducible k-points) on 4 vCPUs (AMD EPYC), summing to 19 s.", "Together these used 22 vCPU-minutes."]}}